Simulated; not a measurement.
{"formula": "PtAu3Ga2", "space_group": "Cmc2_1", "property": "electric field gradients and quadrupole couplings", "method": {"name": "r²SCAN", "program": "dft", "known_error": "These runs use's own PAW data, which differ from the ground state's."}, "notes": ["The gradients are for atoms at rest. Vzz is the tensor's principal value of largest size. A coupling is the size of eQVzz/h, for the isotope's tabulated quadrupole moment Q (Stone, IAEA, INDC(NDS)-0833, 2021). A site's number counts its element's sites in the structure's order.", "Spin–orbit coupling is left out, which can move the gradients at and beside Pt and Au. In our tests it moved some heavy elements' by next to nothing, and Bi's in Bi₂Se₃ by over half.", "We haven't compared a gradient at Pt with measurement, so the known error doesn't cover it."], "caution": "Some of these results are doubtful; see the notes after them.", "values": {"sites": {"Pt": {"Vzz_1e21_V_per_m2": 9.31, "asymmetry": 0.72}, "Au1": {"Vzz_1e21_V_per_m2": -10.1, "asymmetry": 0.4, "Vzz_axis": "at 21° to its shortest bond (to Ga)", "isotope": "197Au", "quadrupole_coupling_size_MHz": 134, "highest_NQR_line_MHz": 68.7}, "Au2": {"Vzz_1e21_V_per_m2": 9.03, "asymmetry": 0.85, "Vzz_axis": "along a", "isotope": "197Au", "quadrupole_coupling_size_MHz": 119, "highest_NQR_line_MHz": 66.5}, "Au3": {"Vzz_1e21_V_per_m2": 1.52, "asymmetry": 0.84, "Vzz_axis": "along a", "isotope": "197Au", "quadrupole_coupling_size_MHz": 20.1, "highest_NQR_line_MHz": 11.2}, "Ga1": {"Vzz_1e21_V_per_m2": 6.57, "asymmetry": 0.58, "isotope": "69Ga", "quadrupole_coupling_size_MHz": 27.1, "highest_NQR_line_MHz": 14.3}, "Ga2": {"Vzz_1e21_V_per_m2": -6.86, "asymmetry": 0.74, "isotope": "69Ga", "quadrupole_coupling_size_MHz": 28.4, "highest_NQR_line_MHz": 15.4}}}, "structure": {"cell": {"a": 3.492, "b": 17.607, "c": 6.605}, "sites": [["Pt", "4a", 0, 0.172, 0], ["Au", "4a", 0, 0.0857, 0.3762], ["Au", "4a", 0, 0.3266, 0.1347], ["Au", "4a", 0, 0.4626, 0.5613], ["Ga", "4a", 0, 0.0604, 0.7588], ["Ga", "4a", 0, 0.2843, 0.7497]], "relaxed_in": "r²SCAN", "starting_structure": "a calculated one, made by putting other elements into a structure from the Materials Project or the Crystallography Open Database and relaxing it with the learned potential PET-OMat"}, "ground_state": {"method": "r²SCAN", "program": "dft", "energy_above_hull_meV_per_atom": 60, "magnetic_order": "none"}, "notes_on_the_results": {"notes": ["At Au3, a coarser mesh of k-points changes the gradient by 14%.", "By Löwdin's projections in the DFT code, Au1's d orbitals hold 9.67 electrons, and dxy + dx²−y² − (dxz + dyz)/2 − dz² is +0.04, with z along the axis of Vzz; Au2's d orbitals hold 9.63 electrons, and dxy + dx²−y² − (dxz + dyz)/2 − dz² is −0.02, with z along the axis of Vzz; Au3's d orbitals hold 9.66 electrons, and dxy + dx²−y² − (dxz + dyz)/2 − dz² is +0.03, with z along the axis of Vzz. These counts move charge from anions to cations, so they compare only between sites with like neighbours, and to about 0.03 electron. A positive imbalance makes Vzz more positive, but uneven p orbitals, which aren't counted, often outweigh it.", "The gradient at Pt is what is left of large parts that cancel.", "The gradient at Au1, Au2 and Au3 is less sure than the known error says. Those of linear gold(I) were 11 to 38% too small, and those of square-planar gold(III) up to 1.9 mm/s off, most of all where the measured one is near zero.", "At Pt, Ga1 and Ga2, a coarser mesh of k-points may change the gradient by up to a quarter, or by 0.04 × 10²¹ V/m² where it is small.", "Where the asymmetry is near 1, Vzz's sign and axis say little."]}, "run_times": {"this_property": ["r²SCAN single point with electric field gradients (12 atoms, 960 k-points): 73 s on 4 vCPUs (Intel Xeon).", "r²SCAN single point with electric field gradients on a coarser k-mesh as a check (12 atoms, 400 k-points): 57 s on 4 vCPUs (Intel Xeon).", "r²SCAN single point (12 atoms, 450 k-points): 29 s on 16 vCPUs (AMD EPYC).", "Together these used 16 vCPU-minutes."]}}